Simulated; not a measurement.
{"formula": "MoNi8Ir2", "space_group": "P-1", "property": "plasma frequency and Fermi velocity", "method": {"name": "r²SCAN", "program": "The DFT code and BoltzTraP2 26.3.1", "known_error": "In our tests on 28 metals, its plasma frequencies missed the measured ones by 13% in the median and were mostly too high, most of all in the magnets Fe and FeSn, at 1.7 and 2.6 times the measured."}, "notes": ["BoltzTraP2 interpolated the bands from 6616 irreducible k-points. The sums over the Fermi surface are at 300 K, without spin–orbit coupling. The plasma frequency is Drude's, unscreened. All electrons are taken to have one mean free path λ, which isn't calculated. Correlations that make electrons heavier are left out.", "These are the figures of the magnetic order that is given, and can change much with that order.", "The remaining notes are on the crystal's structure and ground state.", "r²SCAN can give a metal moments that are too large, or that the real one lacks, and can choose the wrong order."], "structure": {"cell": {"a": 4.415, "b": 5.677, "c": 5.694, "alpha": 106.8, "beta": 105.1, "gamma": 97.19}, "sites": [["Mo", "1a", 0, 0, 0], ["Ni", "2i", 0.0899, 0.8181, 0.3616], ["Ni", "2i", 0.2754, 0.4533, 0.0879], ["Ni", "2i", 0.369, 0.2641, 0.4529], ["Ni", "2i", 0.4506, 0.0888, 0.8106], ["Ir", "2i", 0.1841, 0.6344, 0.73]], "relaxed_in": "r²SCAN", "starting_structure": "a calculated one from the Alexandria database"}, "values": {"plasma_frequency_eV": 2.96, "rms_fermi_velocity_1e5_m_per_s": 1.97, "resistivity_times_mean_free_path_1e-16_ohm_m2": 12.5, "lowest_plasma_frequency_eV": 2.64, "highest_plasma_frequency_eV": 3.16, "resistivity_times_mean_free_path_along_best_axis_1e-16_ohm_m2": 10.6, "resistivity_times_mean_free_path_along_worst_axis_1e-16_ohm_m2": 15.1, "spin_polarisation_of_current_percent": 2}, "ground_state": {"method": "r²SCAN", "program": "dft", "energy_above_hull_meV_per_atom": 94, "magnetic_order": "ferromagnetic"}, "notes_on_the_results": {"notes": ["The plasma frequency is 3.16 eV at 20° from a, 3.05 at 22° from c and 2.64 at 22° from the normal to the ac plane, with a root mean square of 2.96.", "The resistivity times λ is 10.6 × 10⁻¹⁶ Ω m² at 14° from [1−1−1], 12.6 at 18° from [101] and 15.1 at 21° from [110], with a harmonic mean of 12.5.", "The mean plasma frequency is 2.11 eV for the majority spin and 2.07 eV for the minority spin, which add in squares. In these sums the two spins have 0.33 and 0.69 states per eV and atom, with root-mean-square velocities of 2.47 and 1.67 × 10⁵ m/s. With one relaxation time, the current's spin polarisation is 2%, in favour of the majority spin."]}, "run_times": {"this_property": ["r²SCAN single point with band energies, 30 runs (11 atoms, 704 k-points, spin-polarised): from 38 s to 3.5 min (both of those: bands at 389 k-points) on 16 vCPUs, summing to 35 min.", "BoltzTraP2, band interpolation and Boltzmann transport, 3 runs (11 atoms): from 8 s (20 bands, 309 irreducible k-points) to 27 s (21 bands, 2,312 irreducible k-points) on 4 vCPUs (Intel Xeon), summing to 45 s.", "BoltzTraP2, band interpolation and Boltzmann transport (11 atoms, 21 bands, 6,616 irreducible k-points): 2.1 min on 32 vCPUs (AMD EPYC).", "Together these used 11 vCPU-hours."]}}